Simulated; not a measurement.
{"formula": "Cs2TcH9", "space_group": "P-62m", "property": "spin–orbit splittings at the band edges", "method": {"name": "r²SCAN with spin–orbit coupling", "program": "dft", "known_error": "In our tests on 11 semiconductors with no atom heavier than tellurium, r²SCAN's split-off energies were typically 5% under the measured ones (in Carrier and Wei, arXiv:cond-mat/0403409), while its gaps are usually too narrow, and its spin splittings have had only one test against measurement (Sakano et al., arXiv:1205.3005)."}, "notes": ["The bands, and so the gap, were made self-consistent with spin–orbit coupling, with no atom moved.", "Coordinates of k are in the reciprocal axes of the conventional cell.", "The remaining notes are on the crystal's structure and ground state.", "The gap in r²SCAN is typically 20 to 30% too narrow, by our tests."], "values": {"r²SCAN_gap_without_the_coupling_eV": 5.05, "r²SCAN_gap_with_the_coupling_eV": 5.01, "valence_top_at": "near k = (0.42, 0, 0.5)", "conduction_bottom_at": "Γ", "valence_spin_splitting_meV": 6, "valence_spin_splitting_coefficient_α_eV_Å": 0.06, "conduction_spin_splitting_meV": 0, "conduction_spin_splitting_coefficient_α_eV_Å": "under 0.05"}, "structure": {"cell": {"a": 10.442, "c": 6.062}, "sites": [["Cs", "3f", 0.4101, 0, 0], ["Cs", "3g", 0.739, 0, 0.5], ["Tc", "1a", 0, 0, 0], ["Tc", "2d", "1/3", "2/3", 0.5], ["H", "3f", 0.8415, 0, 0], ["H", "6i", 0.1147, 0, 0.1938], ["H", "6k", 0.1599, 0.529, 0.5], ["H", "12l", 0.236, 0.6924, 0.3011]], "relaxed_in": "r²SCAN", "starting_structure": "a guess, made by putting other elements into another crystal's structure, and relaxing or resizing it with learned potentials"}, "ground_state": {"method": "r²SCAN", "program": "dft", "energy_above_hull_meV_per_atom": 0, "magnetic_order": "none"}, "notes_on_the_results": {"notes": ["Without the coupling, neither edge is a threefold level that lies clear of the other bands, so no split-off energy is given.", "Spins at the valence edge: the band's two branches lie 5.8 meV apart. The edge lies 0.058 Å⁻¹ from L, where time reversal makes them meet, and under 1 meV higher than the band there. Near L they part by 2αk, with a linear coefficient α of 0.06 eV Å along [1 −1 0], under 0.05 along [0 0 1], and next to nothing at right angles to both. The spins keep mostly to one axis, along [0 0 1]. Their component along it makes up 100% of their squared length, with each direction of k weighted by its splitting squared. But the spin–orbit field that splits the branches keeps less to one axis than the spins do, since they follow it more fully along some axes than along others. The field's share, which is the largest α² over the sum of α² along α's three principal axes, is 74%, and counts as the overall share. Rashba's pattern makes up 48% of the spins' squared length, with the same weights.", "Spins at the conduction edge: the band's two branches lie within 1 meV of each other. Near Γ they have no splitting that is linear in k, or one with a coefficient under 0.05 eV Å.", "The remaining notes are on the crystal's structure and ground state.", "The crystal's relaxation began in space group Pm with 36 atoms in the primitive cell, and ended within 0.03 Å of the higher symmetry of space group P-62m."]}, "run_times": {"this_property": ["r²SCAN+SOC single point with band energies (36 atoms, 24 k-points, with a search for the band edges over many further k-points): 2.8 min on 16 vCPUs (Intel Xeon)."]}}